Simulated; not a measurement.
{"formula": "SrZr(PO4)2", "space_group": "P-1", "property": "Seebeck coefficient against doping and temperature", "of": {"carriers": "electrons"}, "method": {"name": "Boltzmann equation at a constant relaxation time, on r²SCAN's bands with spin–orbit coupling", "program": "The DFT code and BoltzTraP2 26.3.1"}, "notes": ["BoltzTraP2 interpolated the bands from 75 k-points that symmetry leaves distinct, and misses further points near the edges by about 3 meV.", "Each mass is that of one parabolic band with as many electrons and the same conductivity or Seebeck coefficient.", "While one sign of carrier conducts, the coefficient depends on how the relaxation time changes with energy, and not on its length. The second set of values has scattering in proportion to the density of states, which in doped crystals missed measurements by more, nearly always falling short, and sometimes had the wrong sign.", "Doping only moves the Fermi level in the static crystal's bands, which is crude at 10²¹ per cm³. Phonon drag and polarons are left out, and whether the crystal can be so doped or so heated isn't calculated.", "The remaining notes are on the crystal's structure and ground state.", "The gap in r²SCAN is typically 20 to 30% too narrow, by our tests."], "caution": "Some of these results are doubtful; see the notes after them.", "values": {"net_doping_per_cm3": [1e+18, 1e+19, 1e+20, 1e+21], "seebeck_coefficient_microvolt_per_K": {"300 K": [-729, -531, -333, -145], "600 K": [-786, -587, -389, -190], "900 K": [-807, -609, -410, -209]}, "seebeck_coefficient_with_scattering_by_density_of_states_microvolt_per_K": {"300 K": [-698, -500, -304, -124], "600 K": [-766, -568, -370, -173], "900 K": [-794, -595, -397, -197]}, "seebeck_coefficient_by_axis_microvolt_per_K": {"best conducting": {"300 K": [-739, -540, -343, -153], "600 K": [-790, -591, -393, -192], "900 K": [-807, -609, -410, -208]}, "second": {"300 K": [-672, -473, -274, -77], "600 K": [-737, -539, -341, -146], "900 K": [-781, -582, -384, -189]}, "third": {"300 K": [-688, -490, -291, -95], "600 K": [-779, -580, -383, -199], "900 K": [-842, -644, -446, -256]}}, "conductivity_over_relaxation_time_1e18_per_ohm_m_s": {"300 K": [0.0039, 0.039, 0.38, 3.5], "600 K": [0.003, 0.03, 0.3, 2.8], "900 K": [0.0023, 0.023, 0.23, 2.2]}, "conductivity_over_relaxation_time_by_axis_1e18_per_ohm_m_s": {"best conducting": {"300 K": [0.0098, 0.098, 0.97, 9.2], "600 K": [0.0081, 0.08, 0.8, 7.6], "900 K": [0.0063, 0.063, 0.63, 5.9]}, "second": {"300 K": [0.0012, 0.012, 0.11, 0.73], "600 K": [0.00059, 0.0058, 0.057, 0.45], "900 K": [0.00038, 0.0038, 0.037, 0.32]}, "third": {"300 K": [0.00062, 0.0062, 0.06, 0.42], "600 K": [0.00037, 0.0037, 0.036, 0.31], "900 K": [0.00031, 0.0031, 0.031, 0.29]}}, "fermi_level_above_the_conduction_band_bottom_eV": {"300 K": [-0.16, -0.1, -0.04, 0.03], "600 K": [-0.38, -0.26, -0.14, 0.0], "900 K": [-0.61, -0.43, -0.25, -0.06]}, "conductivity_mass_in_electron_masses": {"300 K": [7.3, 7.3, 7.4, 8.2], "600 K": [9.4, 9.4, 9.5, 10], "900 K": [12, 12, 12, 13]}, "seebeck_mass_in_electron_masses": {"300 K": [6.2, 6.2, 6.2, 5.8], "600 K": [4.8, 4.8, 4.8, 4.4], "900 K": [3.8, 3.8, 3.8, 3.5]}, "highest_power_factor_over_relaxation_time_1e10_W_per_m_K2_s": {"300 K": 7.4, "600 K": 10, "900 K": 9.4}, "doping_at_that_power_factor_per_cm3": {"300 K": 7e+20, "600 K": 1e+21, "900 K": 1e+21}, "seebeck_coefficient_at_that_power_factor_microvolt_per_K": {"300 K": -171, "600 K": -190, "900 K": -209}, "gap_of_these_bands_eV": 4.86}, "structure": {"cell": {"a": 5.143, "b": 7.753, "c": 7.911, "alpha": 92.6, "beta": 95.97, "gamma": 90.35}, "sites": [["Sr", "2i", 0.1988, 0.0241, 0.2705], ["Zr", "2i", 0.1614, 0.5268, 0.2224], ["P", "2i", 0.2847, 0.2492, 0.872], ["P", "2i", 0.2995, 0.7098, 0.6251], ["O", "2i", 0.0617, 0.6858, 0.7281], ["O", "2i", 0.0878, 0.2574, 0.7091], ["O", "2i", 0.192, 0.4175, 0.9663], ["O", "2i", 0.2387, 0.0872, 0.961], ["O", "2i", 0.2697, 0.5803, 0.4732], ["O", "2i", 0.3105, 0.8971, 0.5778], ["O", "2i", 0.4301, 0.7266, 0.1679], ["O", "2i", 0.4518, 0.3335, 0.2594]], "relaxed_in": "r²SCAN", "starting_structure": "a calculated one from the Materials Project"}, "ground_state": {"method": "r²SCAN", "program": "dft", "energy_above_hull_meV_per_atom": 5, "magnetic_order": "none"}, "notes_on_the_results": {"notes": ["The electrons are so heavy that they may hop rather than move in bands, which the calculation assumes.", "The bands have a gap of 4.86 eV, against a gap of 4.86 eV without spin–orbit coupling.", "Within 0.3 eV of their bottom, the conduction bands have minima at the zone-boundary point k = (0, 0, 0.5) (one valley), at the zone-boundary point k = (0, 0, 0.5) (one valley, 0.09 eV higher) and at a point near k = (0.18, 0.15, −0.4) (2 valleys, 0.27 eV higher). Here k is in the reciprocal axes of the conventional cell. Valleys with a barrier of under 15 meV between them count as one.", "The values without an axis are for grains of all orientations side by side. In so low a symmetry the axes are the conductivity's principal ones, which are found anew at each doping and temperature. It can conduct under 5% as well along the third as it does at best, so the coefficient there is of little use.", "The highest power factor is sought among the dopings of 10¹⁷ to 10²¹ per cm³ that give the coefficient the carriers' own sign, and leave the Fermi level within 0.5 eV of the gap. At 600 and 900 K it is still rising at one of those limits."], "on_the_method": {"known_error": "In our only tests with gaps over 1 eV in r²SCAN, on three oxides and TiCoSb, whose gaps reach 2.2 eV, it fell short of all 14 measured coefficients, typically by a third."}}, "run_times": {"this_property": ["r²SCAN+SOC single point with band energies, 2 runs (24 atoms, 36 k-points): 40 s (bands at 47 k-points) and 50 s (bands at 68 k-points) on 16 vCPUs (AMD EPYC).", "BoltzTraP2, band interpolation and Boltzmann transport (24 atoms, 17 bands, 75 irreducible k-points): 5 s on 4 vCPUs (AMD EPYC).", "BoltzTraP2, band interpolation and search for valleys (24 atoms, 17 bands, 75 irreducible k-points): 3 s on 4 vCPUs (AMD EPYC).", "Together these used 25 vCPU-minutes."]}}